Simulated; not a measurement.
{"formula": "Pd3Au12In", "space_group": "P4/mmm", "property": "Mössbauer parameters", "of": {"nucleus": "197Au"}, "method": {"name": "r²SCAN", "program": "dft", "known_error": "Those of linear gold(I) were 11 to 38% too small, and those of square-planar gold(III) up to 1.9 mm/s off, most of all where the measured one is near zero."}, "notes": ["Spin–orbit coupling is left out, which can move the gradients at and beside Au and In. In our tests it moved some heavy elements' by next to nothing, and Bi's in Bi₂Se₃ by over half."], "caution": "Some of these results are doubtful; see the notes after them.", "structure": {"cell": {"a": 4.143, "c": 16.029}, "sites": [["Pd", "1a", 0, 0, 0], ["Pd", "2g", 0, 0, 0.2463], ["Au", "1c", 0.5, 0.5, 0], ["Au", "1d", 0.5, 0.5, 0.5], ["Au", "2h", 0.5, 0.5, 0.2453], ["Au", "4i", 0, 0.5, 0.1229], ["Au", "4i", 0, 0.5, 0.3695], ["In", "1b", 0, 0, 0.5]], "relaxed_in": "r²SCAN", "starting_structure": "a calculated one from the Alexandria database"}, "values": {"sites": {"Au1": {"isomer_shift_mm_per_s": null, "quadrupole_splitting_mm_per_s": 0.31, "Vzz_1e21_V_per_m2": 2.88, "asymmetry": 0, "Vzz_axis": "along c"}, "Au2": {"isomer_shift_mm_per_s": null, "quadrupole_splitting_mm_per_s": -1.0, "Vzz_1e21_V_per_m2": -9.46, "asymmetry": 0, "Vzz_axis": "along c"}, "Au3": {"isomer_shift_mm_per_s": null, "quadrupole_splitting_mm_per_s": 0.42, "Vzz_1e21_V_per_m2": 3.95, "asymmetry": 0, "Vzz_axis": "along c"}, "Au4": {"isomer_shift_mm_per_s": null, "quadrupole_splitting_mm_per_s": 0.28, "Vzz_1e21_V_per_m2": 2.65, "asymmetry": 0.0, "Vzz_axis": "at right angles to c"}, "Au5": {"isomer_shift_mm_per_s": null, "quadrupole_splitting_mm_per_s": -0.31, "Vzz_1e21_V_per_m2": -2.81, "asymmetry": 0.37, "Vzz_axis": "at right angles to c"}}}, "ground_state": {"method": "r²SCAN", "program": "dft", "energy_above_hull_meV_per_atom": 43, "magnetic_order": "none"}, "notes_on_the_results": {"notes": ["The parameters are for atoms at rest. Velocities are for the γ ray of 77.3 keV. The splitting has the sign of eQVzz, for the ground level's tabulated quadrupole moment Q of +547 mb (Stone, IAEA, INDC(NDS)-0833, 2021). A site's number counts its element's sites in the structure's order.", "At Au1 the isomer shift comes out as −0.39 mm/s.", "At Au2 the isomer shift comes out as +0.38 mm/s.", "At Au3 the isomer shift comes out as −0.46 mm/s.", "At Au4 the isomer shift comes out as −0.25 mm/s.", "At Au4, a coarser mesh of k-points changes the quadrupole splitting by 0.02 mm/s.", "At Au5 the isomer shift comes out as −0.15 mm/s.", "At Au5, a coarser mesh of k-points changes the quadrupole splitting by 0.02 mm/s.", "By Löwdin's projections in the DFT code, Au1's d orbitals hold 9.76 electrons, and dxy + dx²−y² − (dxz + dyz)/2 − dz² is +0.01, with z along the axis of Vzz; Au2's d orbitals hold 9.73 electrons, and dxy + dx²−y² − (dxz + dyz)/2 − dz² is −0.05, with z along the axis of Vzz; Au3's d orbitals hold 9.76 electrons, and dxy + dx²−y² − (dxz + dyz)/2 − dz² is +0.01, with z along the axis of Vzz. These counts move charge from anions to cations, so they compare only between sites with like neighbours, and to about 0.03 electron. A positive imbalance makes Vzz more positive, but uneven p orbitals, which aren't counted, often outweigh it.", "The isomer shift is against a source in Pt, from the density at the nucleus by a straight line that is fitted to the measured shifts of 12 sites. It misses those by nearly a fifth of their range, so the shift isn't given as a value."]}, "run_times": {"this_property": ["r²SCAN single point with electric field gradients (16 atoms, 676 k-points): 2.3 min on 4 vCPUs (Intel Xeon).", "r²SCAN single point with electric field gradients on a coarser k-mesh as a check (16 atoms, 324 k-points): 2.1 min on 4 vCPUs (Intel Xeon).", "r²SCAN single point (16 atoms, 768 k-points): 35 s on 16 vCPUs (Intel Xeon).", "Together these used 27 vCPU-minutes."]}}